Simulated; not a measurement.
{"formula": "CaAgF5", "space_group": "P-1", "property": "effective masses", "method": {"name": "r²SCAN without spin–orbit coupling or phonons, as the bare bands' conductivity masses, averaged over each edge's carriers at 300 K", "program": "The DFT code and BoltzTraP2 26.3.1", "known_error": "We have no test on magnets or on bands as narrow as its electrons' and holes', whose masses depend strongly on the functional, and whose real carriers often hop as small polarons."}, "notes": ["A carrier's mass is the harmonic mean over directions.", "The distance to the next band is the least at one k-point, among the states within 0.1 eV of the edge.", "The moments are held in their order, which a real crystal may have lost at 300 K. Another order, even of nearly the same energy, can halve or double a heavy mass.", "Values are capped at 50 mₑ. A heavier mass is only rough, and the interpolation's noise can make it far too light.", "The remaining notes are on the crystal's structure and ground state.", "r²SCAN can choose the wrong magnetic order, or give one to a crystal that really has none."], "caution": "Some of these results are doubtful; see the notes after them.", "structure": {"cell": {"a": 5.639, "b": 5.812, "c": 7.967, "alpha": 107.95, "beta": 95.84, "gamma": 110.07}, "sites": [["Ag", "1a", 0, 0, 0], ["Ag", "1g", 0, 0.5, 0.5], ["Ca", "2i", 0.4634, 0.228, 0.7636], ["F", "2i", 0.1171, 0.8868, 0.7627], ["F", "2i", 0.2172, 0.3749, 0.6156], ["F", "2i", 0.2545, 0.8933, 0.1275], ["F", "2i", 0.3062, 0.3511, 0.038], ["F", "2i", 0.3083, 0.761, 0.4704]], "relaxed_in": "r²SCAN", "starting_structure": "a calculated one from the Materials Project"}, "values": {"electron_mass_mₑ": 4.2, "electron_masses_by_direction_mₑ": {"along [110]": 1.5, "along [1−10]": 20, "normal to the ab plane": "over 50"}, "electron_density_of_states_mass_mₑ": 8.3, "effective_density_of_conduction_states_at_300_K_per_cm3": 6.1e+20, "distance_to_the_next_conduction_band_of_its_spin_eV": 0.1, "hole_mass_mₑ": 22, "hole_masses_by_direction_mₑ": {"at 11° from the normal to the ab plane": 10, "at 10° from [1−10]": 25, "at 5° from [110]": "over 50"}, "hole_density_of_states_mass_mₑ": 15, "effective_density_of_valence_states_at_300_K_per_cm3": 1.5e+21, "distance_to_the_next_valence_band_of_its_spin_eV": 0.25}, "ground_state": {"method": "r²SCAN", "program": "dft", "energy_above_hull_meV_per_atom": 77, "magnetic_order": "antiferromagnetic", "kind_of_order_is_decided_in_this_method": false}, "notes_on_the_results": {"notes": ["Electrons: 1.52 mₑ along [110], 19.5 along [1−10] and over 540 normal to the ab plane, with a harmonic mean of 4.23. Their density-of-states mass, with all bands and valleys, is 8.35 mₑ. At the edge's own wavevector, the next band of its spin lies 0.30 eV higher. Among the states within 0.1 eV of the edge, that vertical distance falls to about 0.10 eV.", "Holes: 10.5 mₑ at 11° from the normal to the ab plane, 25.2 at 10° from [1−10] and 240 at 5° from [110], with a harmonic mean of 21.6. Their density-of-states mass, with all bands and valleys, is 15.1 mₑ. At the edge's own wavevector, the next band of its spin lies 0.31 eV lower. Among the states within 0.1 eV of the edge, that vertical distance falls to about 0.25 eV.", "The gap of these bands, 0.56 eV, is well under HSE06's, 2.17, so their edges may be other states than the real ones, or have other shapes.", "The magnetic cell is twice as large as the crystal's primitive cell. That folds the bands, so the next band can be the same one, brought from another wavevector.", "The remaining notes are on the crystal's structure and ground state.", "Started from a learned potential's guess instead, DFT relaxes the crystal into another form, with space group P-1 and 13.68 Å³ per atom, which is 22 meV per atom lower, and which the energy above the hull doesn't count.", "Another structure of this formula, one from the Materials Project in space group P-1 too but 13% smaller in volume, lies 13 meV per atom below the crystal.", "Without a U, the gap in r²SCAN of a compound with moments on an open d shell can be several times too narrow."]}, "run_times": {"this_property": ["r²SCAN single point with band energies, 6 runs (28 atoms, 96 k-points, spin-polarised): from 39 s (bands at 1 k-point) to 2.9 min (bands at 320 k-points) on 16 vCPUs (AMD EPYC), summing to 11 min.", "BoltzTraP2, band interpolation and Boltzmann transport (28 atoms, 8 bands, 479 irreducible k-points): 6 s on 4 vCPUs (Intel Xeon).", "Together these used 2.9 vCPU-hours."]}}